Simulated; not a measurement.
{"formula": "InSb", "space_group": "F-43m", "property": "point defect", "of": {"defect": "N on Sb's site"}, "method": {"name": "r²SCAN+rVV10 supercell at one k-point, searched from several starting structures in PBEsol, corrected for its size, and set against HSE06's band edges", "program": "VASP 6.6.1, with our DFT code for the band edges and the permittivity, and pydefect 0.10.1 for the correction", "known_error": "This sort of defect wasn't checked systematically, but donors' levels deeper than 0.1 eV were 0.4 eV from measured ones on average, and anion vacancies' 0.6 eV; formation energies were 0.5 eV off for Schottky and Frenkel pairs, nearly all in halides, and a like calculation of neutral oxygen vacancies was 0.8 eV off."}, "notes": ["Charges from +2 to −4 were calculated, in a supercell of 54 atoms whose images lie 13.8 Å apart. There, at one mean-value k-point, away from Γ, VASP relaxed 21 defect structures with PBEsol, and then, with r²SCAN+rVV10, the best at each charge that the defect held. A relaxation stops, often at its first step in the second functional, once it is predicted to gain under 4 meV more in the first or 8 meV in the second, and that gain is counted. One that runs out of steps may have up to 50 meV left. The size correction (after Kumagai and Oba) uses a static permittivity of 16.0, from our DFT code's perturbation theory with r²SCAN. That functional gives this crystal a direct gap of only 0.12 eV, so the permittivity is a rough one, from a coarse k-mesh that avoids the points of high symmetry.", "The band edges are HSE06's, by our DFT code, 0.4 eV apart. Aligned by the mean electrostatic potential, HSE06's valence-band top lies 0.13 eV below r²SCAN+rVV10's, and its conduction-band bottom 0.13 eV above r²SCAN+rVV10's, whose gap is 0.11 eV with the supercell's settings. Spin–orbit coupling is left out, and may narrow that gap by up to a few tenths of an eV. Unless it is said below, a deep level stays put while those edges move, so its depth changes by that edge's shift.", "An electron that might trap itself beside it wasn't sought. Only the nearest neighbours are listed, so longer bonds may be left out.", "The remaining notes are on the crystal's structure and ground state.", "With spin–orbit coupling a gap in r²SCAN+rVV10 is usually too narrow, so it needn't be nearer the real one than the gap without."], "caution": "Some of these results are doubtful; see the notes after them.", "values": {"stable_charges": null, "transition_levels": null, "formation_energy_with_fermi_level_at_valence_band_top_eV": null, "formation_energy_with_fermi_level_in_mid_gap_eV": null}, "structure": {"cell": {"a": 6.521}, "sites": [["In", "4a", 0, 0, 0], ["Sb", "4c", 0.25, 0.25, 0.25]], "relaxed_in": "r²SCAN+rVV10", "starting_structure": "a measured one from the Crystallography Open Database"}, "ground_state": {"method": "r²SCAN+rVV10", "program": "our DFT code", "energy_above_hull_meV_per_atom": 0, "magnetic_order": "none"}, "notes_on_the_results": {"notes": ["The defect's levels aren't settled, since not every starting structure settled in the search for a distortion that traps a hole there.", "What follows is what came out all the same, and none of it is settled. The states that are counted give no level in the gap.", "At a charge of 0, it has 4 In at 2.31 Å, where Sb had 4 In at 2.82 Å.", "Formation energy, not settled: 2.64 eV with the Fermi level in mid-gap (2.64 eV at the valence-band top and 2.64 eV at the conduction-band bottom), under the conditions of growth that favour the defect most, with chemical potentials, counted from the elements at 0 K, of −1.03 eV for N and −0.40 eV for Sb, in equilibrium with elemental In and N₂ gas at 1000 K and 1 bar.", "Not every starting structure settled in the search for a distortion that traps a hole at a charge of 0, so a lower state at a charge of +1 may have been missed.", "The remaining notes are on the crystal's structure and ground state.", "In r²SCAN+rVV10, a gap as narrow as this crystal's is often half the real one, or less."]}, "run_times": {"this_property": ["Our DFT code, r²SCAN single point, 2 runs (2 atoms): 3 s (8×8×8 k-mesh) and 7 s (5×5×5 k-mesh) on 4 vCPUs (Intel Xeon).", "Our DFT code, r²SCAN single point with band energies, 4 runs (2 atoms, 7×7×7 k-mesh): from 4 s (bands at 4 k-points) to 12 s (bands at 2 k-points) on 4 vCPUs (Intel Xeon), summing to 30 s.", "Our DFT code, HSE06 single point (2 atoms, 6×6×6 k-mesh): 5 s on 16 vCPUs (Intel Xeon).", "Our DFT code, HSE06 single point with band energies, 3 runs (2 atoms, 6×6×6 k-mesh, bands at 2 k-points): 9 to 46 s each on 16 vCPUs (Intel Xeon), summing to 65 s.", "Our DFT code, r²SCAN DFPT permittivity and Born charges with their ground state (2 atoms, 5×5×5 k-mesh): 37 s on 4 vCPUs (Intel Xeon).", "Our DFT code, r²SCAN DFPT Γ-point phonons with their ground state (2 atoms, 5×5×5 k-mesh): 40 s on 4 vCPUs (Intel Xeon).", "pydefect, finite-size charge corrections, 24 runs: 2 to 4 s each on 4 vCPUs (AMD EPYC), summing to 52 s.", "Its runs, timed or not, include those on the perfect crystal, and any on an element, but not those behind its hull of competing phases."]}}